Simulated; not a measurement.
{"formula": "C20H23N3O6S2", "space_group": "P1", "property": "effective masses", "method": {"name": "r²SCAN+rVV10 without spin–orbit coupling or phonons, as the bare bands' conductivity masses, averaged over each edge's carriers at 300 K", "program": "The DFT code and BoltzTraP2 26.3.1", "known_error": "We have no test on crystals of molecules or on bands as narrow as its electrons', whose masses depend strongly on the functional, and whose real carriers often hop as small polarons."}, "notes": ["A carrier's mass is the harmonic mean over directions.", "The distance to the next band is the least at one k-point, among the states within 0.1 eV of the edge.", "A density-of-states mass gives the effective density of states at 300 K, and can lie under the conductivity mass where a band isn't parabolic.", "Values are capped at 50 mₑ. A heavier mass is only rough, and the interpolation's noise can make it far too light.", "Coordinates of k are in the reciprocal axes of the conventional cell."], "caution": "Some of these results are doubtful; see the notes after them.", "values": {"electron_mass_mₑ": 18, "electron_masses_by_direction_mₑ": {"at 2° from a": 8.6, "at 4° from b": 20, "at 2° from the normal to the ab plane": "over 50"}, "electron_density_of_states_mass_mₑ": 9.1, "effective_density_of_conduction_states_at_300_K_per_cm3": 6.9e+20, "conduction_bottom_at": "Γ", "distance_to_the_next_conduction_band_eV": 0.64, "hole_mass_mₑ": 2.3, "hole_masses_by_direction_mₑ": {"at 10° from a": 0.89, "at 5° from b": 6.3, "normal to the ab plane": "over 50"}, "hole_density_of_states_mass_mₑ": 4.1, "effective_density_of_valence_states_at_300_K_per_cm3": 2.1e+20, "valence_top_at": "zone-boundary point k = (0.5, 0.5, −0.5)", "distance_to_the_next_valence_band_eV": 1.61}, "structure": {"cell": {"a": 7.448, "b": 7.794, "c": 9.884, "alpha": 105.81, "beta": 108.42, "gamma": 95.32}, "sites": [["C", "1a", 0, 0, 0], ["C", "1a", 0.0096, 0.4853, 0.6884], ["C", "1a", 0.1237, 0.0075, 0.2576], ["C", "1a", 0.1596, 0.0502, 0.1369], ["C", "1a", 0.1801, 0.5723, 0.3877], ["C", "1a", 0.2183, 0.5795, 0.1447], ["C", "1a", 0.3465, 0.1401, 0.1581], ["C", "1a", 0.4008, 0.1742, 0.0464], ["C", "1a", 0.5814, 0.2655, 0.0619], ["C", "1a", 0.6079, 0.7808, 0.0892], ["C", "1a", 0.6324, 0.3153, 0.5986], ["C", "1a", 0.635, 0.2944, 0.9458], ["C", "1a", 0.6783, 0.503, 0.636], ["C", "1a", 0.7777, 0.2131, 0.6046], ["C", "1a", 0.8222, 0.3894, 0.9913], ["C", "1a", 0.8246, 0.9141, 0.9881], ["C", "1a", 0.8685, 0.5902, 0.6811], ["C", "1a", 0.9187, 0.4384, 0.147], ["C", "1a", 0.9453, 0.9215, 0.2398], ["C", "1a", 0.9691, 0.2968, 0.6501], ["H", "1a", 0.01, 0.03, 0.9017], ["H", "1a", 0.084, 0.2204, 0.6549], ["H", "1a", 0.0785, 0.6287, 0.4386], ["H", "1a", 0.1509, 0.6631, 0.0779], ["H", "1a", 0.1678, 0.9544, 0.61], ["H", "1a", 0.2101, 0.4494, 0.4175], ["H", "1a", 0.2376, 0.0383, 0.3659], ["H", "1a", 0.2395, 0.4572, 0.0699], ["H", "1a", 0.313, 0.6733, 0.4324], ["H", "1a", 0.2995, 0.126, 0.9307], ["H", "1a", 0.3569, 0.6579, 0.2265], ["H", "1a", 0.3889, 0.9722, 0.6415], ["H", "1a", 0.4524, 0.1788, 0.2715], ["H", "1a", 0.4843, 0.2472, 0.5667], ["H", "1a", 0.4983, 0.8125, 0.0018], ["H", "1a", 0.5343, 0.2447, 0.8309], ["H", "1a", 0.5672, 0.5836, 0.6322], ["H", "1a", 0.5863, 0.8288, 0.1958], ["H", "1a", 0.6022, 0.6343, 0.0563], ["H", "1a", 0.7002, 0.8768, 0.8853], ["H", "1a", 0.8881, 0.4232, 0.9166], ["H", "1a", 0.9064, 0.7354, 0.7079], ["H", "1a", 0.9132, 0.8884, 0.3305], ["O", "1a", 0.2442, 0.7428, 0.7624], ["O", "1a", 0.2816, 0.0349, 0.6202], ["O", "1a", 0.336, 0.4859, 0.7549], ["O", "1a", 0.5552, 0.9189, 0.4068], ["O", "1a", 0.6473, 0.9364, 0.6695], ["O", "1a", 0.8856, 0.9024, 0.5474], ["N", "1a", 0.0994, 0.5319, 0.2258], ["N", "1a", 0.2103, 0.5774, 0.7386], ["N", "1a", 0.7972, 0.8746, 0.1062], ["S", "1a", 0.7114, 0.9719, 0.5523], ["S", "1a", 0.7727, 0.3629, 0.2348]], "relaxed_in": "r²SCAN+rVV10", "starting_structure": "a measured one from the Crystallography Open Database"}, "ground_state": {"method": "r²SCAN+rVV10", "program": "dft", "energy_above_hull_meV_per_atom": 264, "magnetic_order": "none"}, "notes_on_the_results": {"notes": ["Electrons, whose edge lies at Γ: 8.55 mₑ at 2° from a, 20.3 at 4° from b and 230 at 2° from the normal to the ab plane, with a harmonic mean of 17.6. Their density-of-states mass, with all bands and valleys, is 9.13 mₑ. At the edge's own wavevector, the next band lies 0.73 eV higher. Among the states within 0.1 eV of the edge, that vertical distance falls to about 0.64 eV.", "Holes, whose edge lies at the zone-boundary point k = (0.5, 0.5, −0.5): 0.89 mₑ at 10° from a, 6.32 at 5° from b and 330 normal to the ab plane, with a harmonic mean of 2.34. Their density-of-states mass, with all bands and valleys, is 4.09 mₑ. At the edge's own wavevector, the next band lies 1.66 eV lower. Among the states within 0.1 eV of the edge, that vertical distance falls to about 1.61 eV.", "The gap of these bands, 0.87 eV, is well under HSE06's with spin–orbit coupling, 1.50, so their edges may be other states than the real ones, or have other shapes.", "The remaining notes are on the crystal's structure and ground state.", "In our tests on crystals of molecules, so narrow a gap in r²SCAN+rVV10 was typically 25 to 40% narrower than HSE06's, which may itself be too narrow."]}, "run_times": {"this_property": ["r²SCAN+rVV10 single point with band energies, 5 runs (54 atoms, 48 k-points): from 34 s (bands at 58 k-points) to 87 s (bands at 320 k-points) on 16 vCPUs (AMD EPYC), summing to 4.6 min.", "BoltzTraP2, band interpolation and Boltzmann transport (54 atoms, 2 bands, 577 irreducible k-points): 6 s on 4 vCPUs (Intel Xeon).", "Together these used 73 vCPU-minutes."]}}